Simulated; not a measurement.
{"formula": "Ta4Nb3", "space_group": "R-3m", "property": "surface energy and work function", "of": {"face": "(1 0 -1 1)", "terminations": ["Nb, with Nb at 0.57 Å and Ta at 1.14 Å beneath it as cut", "Nb, with Ta at 0.57 Å beneath it as cut"]}, "method": {"name": "r²SCAN on a slab", "program": "dft", "known_error": "In our r²SCAN tests, work functions were 0.2 eV too low on average and up to 0.7 (37 faces of 16 crystals), and five elements' mean surface energies within 21% of measurement; compounds' are untested."}, "notes": ["The surface stress is rough: in our test on one face of a metal, it went from 0.8 to 1.9 N/m with the mesh and the thickness.", "The slab's two sides differ, so its energy and stress are their means, and any pair of numbers is in the order of the terminations.", "The slab is bare and stoichiometric. A learned potential (PET-OMat) chose its cut and starting positions, from which r²SCAN relaxed it, with its middle held. A reconstruction may have been missed, and no other thickness was tried.", "The values leave out spin–orbit coupling."], "structure": {"cell": {"a": 4.67, "c": 20.072}, "sites": [["Ta", "6c", 0, 0, 0.2872], ["Ta", "6c", 0, 0, 0.4288], ["Nb", "3a", 0, 0, 0], ["Nb", "6c", 0, 0, 0.1432]], "relaxed_in": "r²SCAN", "starting_structure": "a calculated one from the Alexandria database", "slab": {"atoms": 28, "thickness_A": 15.9, "surface_cell": {"a": 4.67, "b": 7.21, "gamma": 108.9}}}, "values": {"mean_surface_energy_J_per_m2": 2.68, "work_function_eV": [3.78, 3.88], "mean_tensile_surface_stress_averaged_over_directions_N_per_m": 1.5, "outer_atoms_move_out_from_slab_middle_A": [{"Nb": -0.32}, {"Nb": -0.36}]}, "ground_state": {"method": "r²SCAN", "program": "dft", "energy_above_hull_meV_per_atom": 11, "magnetic_order": "none"}, "notes_on_the_results": {"notes": ["The cut breaks 43.9 Ta–Nb (2.85 to 3.33 Å), 9.4 Nb–Nb (2.86 to 2.87 Å) and 9.4 Ta–Ta (2.87 to 3.27 Å) bonds per nm², for the two new faces together.", "Another cut of this face gives 2.65 J/m²."]}, "run_times": {"this_property": ["The learned potential PET-OMat, first guess at the structure, which DFT may not use (7 atoms): 8 s on 4 vCPUs (AMD EPYC).", "The learned potential PET-OMat, screening and relaxations of candidate slabs, 3 runs (at most 112 atoms): from 24 s (1 face) to 2.1 min (16 faces) on 16 vCPUs, summing to 3.1 min.", "r²SCAN relaxation in a fixed cell, 4 runs (cell with vacuum): from 17 s (14 atoms, 64 k-points, 6 steps) to 2.4 min (56 atoms, 20 k-points, 7 steps) on 16 vCPUs, summing to 5.2 min.", "r²SCAN single point, 6 runs: from 26 s (14 atoms, 816 k-points) to 4.1 min (28 atoms, 144 k-points, cell with vacuum) on 16 vCPUs, summing to 10 min.", "r²SCAN single point, 2 runs: 47 s (14 atoms, 144 k-points, cell with vacuum) and 87 s (7 atoms, 1,440 k-points) on 4 vCPUs (Intel Xeon).", "Together these used 5.1 vCPU-hours.", "These runs were for 4 cuts of its faces together."]}}